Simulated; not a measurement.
{"formula": "Hf2TiAgN", "space_group": "P4/mmm", "property": "optical response and colour of a metal", "method": {"name": "r²SCAN", "program": "dft", "known_error": "In our tests on 21 metals, its reflectance near 633 nm missed the measured one by 4 percentage points in the median, but by 19 to 28 in copper, TiN and AuAl₂, and in an earlier test by 38 in VN."}, "notes": ["The spectrum is that of independent particles, without local fields or spin–orbit coupling. The free electrons' damping isn't calculated, but taken as 0.1 eV. The transitions between bands are smeared by 0.1 eV, and their lifetimes, which would smooth peaks and dips, are left out.", "A reflectance is a flat surface's at normal incidence, and the colour is that of its mirror reflection in daylight. They and ε are means over polarisations. The film is free-standing and has that mean ε, and the sunlight is AM1.5G. The sphere is far smaller than the wavelength, and a value for a range is a mean over photon energy. The dip is the lowest clear local minimum from 390 to 750 nm, and its place is only rough.", "r²SCAN puts the filled d bands of Ag too high, so any transitions from them begin too low, in a true metal by some tenths of an eV. These are the figures of the magnetic order that is given, and can change much with that order. The plasma energy and colour can be far off if the moments are false.", "The lowest plasmon is taken as the first energy at which ε₁ rises through zero with an ε₂ under 2, or under 5 if that zero is sharp. The strongest peak of energy loss can lie far higher. Over 8 eV ε₁ often grazes zero, so the plasmon can be many eV wide, and another zero could have counted. Its energy hasn't been tested against measurement.", "The remaining notes are on the crystal's structure and ground state.", "r²SCAN can give a metal moments that are too large, or that the real one lacks, and can choose the wrong order."], "structure": {"cell": {"a": 4.427, "c": 4.109}, "sites": [["Hf", "2e", 0, 0.5, 0.5], ["Ti", "1a", 0, 0, 0], ["Ag", "1c", 0.5, 0.5, 0], ["N", "1b", 0, 0, 0.5]], "relaxed_in": "r²SCAN", "starting_structure": "a calculated one from the Alexandria database"}, "values": {"unscreened_plasma_energy_of_free_electrons_eV": 3.16, "polarisation_of_plasmon_and_onset": "across c", "lowest_plasmon_eV": 13.08, "interband_onset_eV": null, "reflectance_percent": {"450 nm": 49, "550 nm": 50, "633 nm": 50, "650 nm": 50}, "permittivity_at_633_nm": {"ε1": 4.0, "ε2": 19}, "dip_in_reflectance": {"wavelength_nm": 480, "reflectance_percent": 47}, "interband_ε2": {"0.5 eV": 12, "0.75 eV": 16, "1 eV": 22, "1.25 eV": 25, "1.5 eV": 26, "2 eV": 19, "3 eV": 16, "5 eV": 7.2}, "colour_CIELAB": {"L*": 76, "a*": 1, "b*": 0, "C*": 1}, "sunlight_absorbed_by_an_opaque_piece_percent": 49, "daylight_through_a_10_nm_film_percent": 25, "width_of_hyperbolic_range_eV": null, "absorption_of_a_small_sphere_in_water_um2_per_um3": {"400 to 700 nm": 14, "700 to 1350 nm": 4.4}, "mean_interband_ε2_from_800_to_2500_nm": 21}, "ground_state": {"method": "r²SCAN", "program": "dft", "energy_above_hull_meV_per_atom": 75, "magnetic_order": "antiferromagnetic"}, "notes_on_the_results": {"notes": ["The free electrons' plasma energy is 3.16 eV (3.3 across c and 2.8 along c). The plasmon is given for light polarised across c, where the crystal conducts best. That polarisation's ε₁ first rises through zero at 0.63 eV, but with an ε₂ of 18 that is too damped to count as a plasmon. The lowest zero that is sharp, or has little loss, is the plasmon at 13.08 eV.", "Up to 8 eV, the mean ε₂ of the transitions between bands has a local peak of 25 at 1.4 eV. For light polarised across c, the ε₂ of the transitions between bands is already over 1 at 0.3 eV, the lowest energy that is looked at, so no onset is given. A clear window, in which it stays under 1 just above the plasmon, is looked for only where the plasmon lies under 5 eV.", "The absorption of a small sphere of it in water has no strong, clear peak between 0.5 and 5 eV, but rises to 49 μm² per μm³ by 5 eV. The sphere's plasmon needs ε₁ near −3.5 and a small ε₂.", "From 3.44 eV to 4.07 eV, ε₁ is negative for one polarisation and positive for another, and that is the widest of several such stretches. But to count as hyperbolic it has to be larger in size than ε₂ in both, and no such range is 0.05 eV wide. Within that stretch it comes nearest at 4.01 eV, where ε is 0.33 + 7.7i across c and −0.43 + 6.5i along c.", "The order of its spins splits polarisations that the structure makes alike, so its contrast between polarisations and any hyperbolic range may owe something to that order, and aren't given as values."]}, "run_times": {"this_property": ["r²SCAN single point with independent-particle optics (10 atoms, 512 k-points, 169 bands, k·p interpolation between the k-points, spin-polarised): 72 s on 16 vCPUs (AMD EPYC)."]}}